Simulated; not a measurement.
{"formula": "YPtAs", "space_group": "P6_3/mmc", "property": "Seebeck coefficient against doping and temperature", "of": {"carriers": "electrons"}, "method": {"name": "Boltzmann equation at a constant relaxation time, on HSE06's bands with spin–orbit coupling, as our own script fitted them to its levels and r²SCAN's", "program": "The DFT code and BoltzTraP2 26.3.1", "known_error": "In our tests on five undoped semimetals at 300 K, it had the wrong sign in two, and missed the measured coefficients by 8 to 79 μV/K, while it gave another, Fe₂VAl, a false gap of about 1 eV. In later tests with the DFT code on ScAs and WSi₂, whose bands overlap by over 1 eV, it had the right signs, and missed their small coefficients by up to 7 μV/K. Our only test on a doped crystal whose bands overlap by over 0.1 eV in r²SCAN was Cu₃SbSe₄, which is really a semiconductor, and there it missed measured coefficients by up to 370 μV/K."}, "notes": ["Each mass is that of one parabolic band with as many electrons and the same conductivity or Seebeck coefficient. Those are of the electrons alone, and count the undoped crystal's own among them.", "The values without an axis are for grains of all orientations side by side.", "While one sign of carrier conducts, the coefficient depends on how the relaxation time changes with energy, and not on its length. The second set of values has scattering in proportion to the density of states, which in doped crystals missed measurements by more, nearly always falling short, and sometimes had the wrong sign. Among undoped semimetals it had the measured sign in CoSi, NbP, NbAs, TaAs and ScAs, but on r²SCAN's bands not in Fe₂VAl.", "Doping only moves the Fermi level in the static crystal's bands, which is crude at 10²¹ per cm³. Phonon drag and polarons are left out, and whether the crystal can be so doped or so heated isn't calculated."], "caution": "Some of these results are doubtful; see the notes after them.", "structure": {"cell": {"a": 4.268, "c": 15.354}, "sites": [["Y", "2a", 0, 0, 0], ["Y", "2b", 0, 0, 0.25], ["Pt", "4f", "1/3", "2/3", 0.1346], ["As", "4f", "1/3", "2/3", 0.6172]], "relaxed_in": "r²SCAN", "starting_structure": "a calculated one from the Materials Project"}, "values": {"seebeck_coefficient_microvolt_per_K": null}, "ground_state": {"method": "r²SCAN", "program": "dft", "energy_above_hull_meV_per_atom": 0, "magnetic_order": "none"}, "notes_on_the_results": {"notes": ["The fit to HSE06's levels misses by more than our check allows. So the figures are only a guide, and aren't counted as this crystal's values.", "The bands are r²SCAN's, corrected by a fit to HSE06's own levels at 62 k-points. Near the edges the fit misses a point that is left out of it by about 30 meV, on average.", "The bands have an overlap of 1.29 eV, against an overlap of 1.20 eV in r²SCAN with spin–orbit coupling. A narrow gap or an overlap can change much with the method, and these results with it. HSE06 was made self-consistent on a thin k-mesh, which can widen a narrow gap by about 0.05 eV.", "Within 0.3 eV of their bottom, the conduction bands have minima at M (3 valleys). Near the valence band's top the fit misses one of HSE06's own levels by 35 meV. Valleys with a barrier of under 15 meV between them count as one.", "BoltzTraP2 interpolated the bands from 642 k-points that symmetry leaves distinct, and misses further points in and around the overlap by about 11 meV.", "If the real crystal has a gap, even HSE06 may leave it too narrow or closed, since the structure was relaxed without one, which can move the bonds that set it.", "The undoped crystal's own electrons and holes change the coefficient by 10 μV/K or more up to 10²¹ per cm³ at 300 K, up to 10²¹ at 600 K and up to 10²¹ at 900 K, and the second set's often at heavier doping and lower temperature too. Those values hang on the overlap, and on giving electrons and holes the same relaxation time.", "The undoped values hang on the overlap, and the coefficient above all on the assumption that electrons and holes have the same relaxation time.", "The highest power factor is sought among the dopings of 10¹⁷ to 10²¹ per cm³ that give the coefficient the carriers' own sign, and leave the Fermi level within 0.5 eV of the overlap. At 300, 600 and 900 K it is still rising at one of those limits. At 300, 600 and 900 K its coefficient is under 100 μV/K in size, so the carriers' own conduction of heat would leave a poor thermoelectric."]}, "run_times": {"this_property": ["r²SCAN+SOC single point with band energies, 12 runs (12 atoms, 300 k-points): from 23 s (bands at 17 k-points) to 69 s (bands at 83 k-points) on 16 vCPUs (AMD EPYC), summing to 8.2 min.", "Gaussian-process model of a hybrid's correction to the bands, 5 runs: 1 to 2 s each on 4 vCPUs (Intel Xeon), summing to 9 s.", "HSE06+SOC single point with band energies, 9 runs (12 atoms, 32 k-points, bands at 6 k-points, light settings): 3.7 to 4.9 min each on 32 vCPUs (AMD EPYC), summing to 41 min.", "BoltzTraP2, band interpolation and Boltzmann transport (12 atoms, 18 bands, 642 irreducible k-points): 35 s on 4 vCPUs (Intel Xeon).", "BoltzTraP2, band interpolation and search for valleys (12 atoms, 18 bands, 642 irreducible k-points): 24 s on 4 vCPUs (Intel Xeon).", "Together these used 24 vCPU-hours."]}}